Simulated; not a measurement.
{"material": "amorphous SiO₂/largely crystalline HfO₂ with an oxide layer of 75% Ge and 25% B", "family": "dipole layers between amorphous silica and largely crystalline hafnia", "design": {"dopant": "Ge", "codopant": "B", "share": 25}, "added_cations_1e14_per_cm2": {"B": 1.81, "Ge": 5.44}, "method": "Learned potentials made this structure. NEP89 quenched the two films, and PET-MAD relaxed them, and then, with every mass set to 25 u, melted the middle of the stack at 5000 K, held it at 3200 K for 4.5 ps, cooled it to 1400 K in 9 ps and then to 100 K, and relaxed it. r²SCAN at 500 eV (PAW, Γ point, dipole correction) then relaxed it for up to 12 steps, towards 0.12 eV/Å. Atoms tagged 0 stayed where the potentials put them, and those tagged 2 moved as one body. The undoped stacks' and crystalline oxides' values were calculated beforehand in the DFT code, with the same PAW files. A threshold shift is the vacuum step of a blank, which is the same stack with a layer of HfO₂, less this stack's.", "check_against_measurements": "This method missed its check: for six elements, differences between mean shifts were 0.32 V off, where 0.25 was allowed and predicting no change gives 0.44. That supports a large change's direction, and not its size. The other quantities are unchecked. No measured shift was compared for B. No measured shift was compared for Ge.", "limits": "There is no silicon channel, gate metal or fixed charge, and the layer was put at the interface by hand. The potentials have no explicit long-range electrostatics. PET-MAD's energies favour large dipoles more than r²SCAN's do, so it probably exaggerates differences between layers. The slab's free faces can set its gap. The melt's height is fixed by an assumed volume for each oxide, which the added thickness mostly repeats.", "note": "This is one small glass. Its step scatters from glass to glass by 0.6 to 1.2 V, depending on the layer, so only the mean of many is a prediction. A state's shares are as the DFT code divides it among the atoms, and another division would give other shares.", "zero_of_the_shifts": "The blank only adds HfO₂ to HfO₂, which should shift nothing, yet its vacuum step lies 0.26 ± 0.05 V from that of the stack with no layer, for an unknown cause. So the zero of these shifts is unsure by about that much, and those from the blank were mostly more negative than the measured ones. This layer's mean shift is negative from the blank and positive from the stack with no layer, so the calculation doesn't show which way it moves a threshold.", "threshold_shift_of_all_cells_V": {"mean": -0.161, "standard_error": 0.087, "cells": 124, "mean_from_the_stack_with_no_layer": 0.099}, "r2SCAN": {"vacuum_step_hafnia_less_silica_eV": -1.121, "slab_gap_eV": 3.605, "highest_filled_state_shares": {"O": 0.96, "Si": 0.0, "Hf": 0.04, "Ge": 0.0, "B": 0.0}, "lowest_empty_state_shares": {"O": 0.44, "Si": 0.0, "Hf": 0.54, "Ge": 0.02, "B": 0.0}, "threshold_shift_V": -0.024, "largest_force_left_eV_per_angstrom": 0.058, "dopants": {"B": {"effective_coordination_number": 2.98, "oxygen_bond_angstrom": 1.375, "share_of_its_oxygens_on_Si": 0.17, "share_of_its_oxygens_on_Hf": 0.67}, "Ge": {"effective_coordination_number": 4.24, "oxygen_bond_angstrom": 1.773, "share_of_its_oxygens_on_Si": 0.33, "share_of_its_oxygens_on_Hf": 0.62}}, "Si_O_Si_bridges": 41, "oxygens_on_one_Si": 14, "O_O_bonds": 0}, "structure_from_the_learned_potentials": {"cell_angstrom": [10.5, 10.5, 29.0], "elements": "O O O O O O O O O Si O O Si Si O Si Si Si O O O O O O O Si O O O O O Si O O O O O O O O O O Si Si Si O Si O O O Si O O O Si Si O O Si Si Si O Si O Si Si O O Si O Si Si O Hf O O Hf Hf Hf O O Hf Hf O O O O Hf O O O O Hf Hf Hf Hf Hf O O O O Hf Hf O O O Hf O Hf O O O Hf Hf O O Hf O O Hf O Hf O O O Hf Hf O O O O O O Hf O O O O O O O O O O O O O Ge O B Ge O O B O O Ge O O O Ge O O O O Ge Ge", "tags": "01101110110101000101001000100111001000011100110111111101000100000100111121112212122111121122111111222112222212221121222222121221111122122212111111111111111111111111111", "positions_angstrom": [[2.528, 2.356, 7.813], [2.207, 7.831, 11.08], [9.626, 9.115, 11.06], [9.384, 2.866, 5.541], [2.304, 2.721, 12.259], [10.39, 3.481, 11.706], [8.953, 1.476, 15.682], [5.701, 1.542, 8.199], [4.325, 2.185, 10.56], [2.294, 8.573, 9.635], [9.777, 0.232, 5.81], [0.315, 6.134, 11.618], [1.121, 2.605, 8.587], [9.304, 10.413, 15.528], [4.651, 5.591, 5.271], [5.046, 5.304, 8.425], [5.757, 1.38, 6.586], [10.0, 10.055, 9.755], [10.267, 6.33, 7.626], [8.085, 7.008, 15.079], [6.161, 8.542, 7.928], [0.676, 4.146, 8.431], [4.922, 9.298, 12.789], [8.3, 8.687, 6.259], [2.06, 7.514, 8.411], [2.782, 2.344, 6.195], [4.296, 1.235, 13.016], [6.246, 7.569, 5.485], [6.214, 5.723, 7.393], [2.141, 6.368, 13.435], [1.152, 9.779, 9.614], [9.771, 4.96, 11.378], [2.756, 3.814, 5.507], [6.211, 10.37, 6.112], [6.931, 2.179, 10.378], [10.495, 1.789, 7.746], [9.468, 9.701, 8.265], [2.093, 6.323, 6.102], [4.251, 1.66, 5.973], [3.852, 9.051, 9.395], [1.223, 2.013, 10.056], [6.16, 8.466, 10.611], [6.706, 8.83, 6.431], [8.045, 3.649, 6.127], [4.076, 10.308, 13.715], [4.602, 3.803, 12.734], [3.29, 5.213, 6.089], [7.189, 8.113, 13.138], [0.467, 0.841, 12.351], [4.84, 6.629, 9.326], [3.884, 2.478, 12.099], [5.539, 4.033, 9.255], [7.18, 10.464, 11.875], [8.456, 5.043, 12.309], [1.117, 7.121, 7.14], [7.887, 1.302, 11.308], [1.428, 1.684, 5.546], [7.371, 4.934, 5.299], [9.78, 4.975, 8.392], [0.916, 2.227, 11.625], [6.162, 5.963, 5.788], [6.855, 2.518, 6.15], [9.676, 9.382, 6.694], [8.59, 4.231, 7.567], [10.389, 1.69, 6.114], [5.267, 8.203, 9.28], [3.717, 4.89, 7.62], [0.492, 8.458, 6.449], [6.366, 9.071, 12.101], [9.222, 5.142, 9.874], [5.582, 2.454, 9.551], [1.353, 7.17, 12.295], [3.58, 9.09, 23.729], [1.952, 6.46, 19.388], [0.08, 5.669, 20.012], [9.11, 4.068, 14.889], [1.832, 2.689, 23.299], [1.832, 7.938, 23.297], [2.018, 5.954, 15.367], [7.083, 6.649, 23.665], [5.636, 0.804, 17.985], [3.581, 5.274, 22.198], [5.332, 7.937, 23.297], [1.498, 1.616, 18.827], [7.544, 3.556, 17.203], [3.835, 3.401, 17.723], [1.881, 5.455, 17.704], [0.085, 0.024, 22.198], [3.78, 0.385, 20.038], [2.361, 1.815, 16.168], [0.079, 3.84, 23.722], [5.33, 9.404, 21.909], [10.198, 1.741, 19.617], [1.762, 3.329, 17.279], [5.089, 4.625, 18.797], [2.212, 9.252, 15.724], [7.994, 5.252, 16.096], [4.38, 6.716, 18.04], [0.082, 6.65, 23.665], [3.583, 1.4, 23.671], [1.832, 4.154, 21.907], [4.221, 1.44, 16.581], [2.084, 10.069, 19.217], [8.834, 9.408, 21.905], [1.834, 1.427, 21.717], [8.835, 6.679, 21.711], [8.832, 2.687, 23.292], [0.082, 9.092, 23.723], [7.148, 9.817, 18.343], [7.079, 3.838, 23.718], [5.328, 1.425, 21.711], [7.083, 1.398, 23.662], [8.705, 6.423, 19.593], [9.926, 8.107, 17.194], [5.332, 6.676, 21.714], [0.573, 8.34, 13.127], [5.33, 2.688, 23.292], [8.831, 4.157, 21.904], [8.837, 1.428, 21.709], [0.081, 5.273, 22.197], [1.834, 6.676, 21.714], [7.082, 0.022, 22.196], [0.802, 7.522, 15.845], [3.582, 3.841, 23.725], [6.823, 0.205, 20.11], [7.081, 5.274, 22.197], [3.582, 0.023, 22.203], [0.146, 10.407, 20.062], [10.196, 3.11, 17.938], [3.343, 7.585, 15.918], [3.553, 5.252, 20.0], [1.334, 4.174, 15.545], [1.834, 9.402, 21.905], [8.833, 7.94, 23.293], [7.055, 5.437, 19.871], [3.581, 6.649, 23.669], [0.082, 1.399, 23.669], [5.329, 4.155, 21.903], [3.31, 8.206, 19.49], [7.082, 9.09, 23.722], [2.848, 10.091, 17.425], [9.172, 10.042, 13.972], [9.158, 6.211, 17.528], [9.176, 0.919, 10.319], [8.335, 9.514, 16.544], [0.233, 9.943, 16.186], [8.131, 2.203, 12.68], [8.17, 3.774, 13.459], [6.73, 4.55, 14.295], [7.053, 7.606, 14.419], [4.92, 6.72, 16.206], [5.159, 2.595, 15.323], [5.57, 8.653, 18.562], [4.445, 7.927, 18.749], [2.529, 9.848, 13.868], [4.122, 5.329, 15.214], [8.764, 2.387, 17.153], [0.875, 8.211, 18.583], [5.82, 7.706, 15.051], [5.692, 2.943, 19.582], [5.045, 4.026, 14.406], [4.447, 10.352, 15.309], [8.481, 8.324, 18.904], [6.122, 5.554, 16.913], [8.676, 1.1, 18.416], [10.23, 9.747, 12.606], [5.357, 1.26, 19.794]]}, "structure_after_r2SCAN": {"cell_angstrom": [10.5, 10.5, 29.0], "elements": "O O O O O O O O O Si O O Si Si O Si Si Si O O O O O O O Si O O O O O Si O O O O O O O O O O Si Si Si O Si O O O Si O O O Si Si O O Si Si Si O Si O Si Si O O Si O Si Si O Hf O O Hf Hf Hf O O Hf Hf O O O O Hf O O O O Hf Hf Hf Hf Hf O O O O Hf Hf O O O Hf O Hf O O O Hf Hf O O Hf O O Hf O Hf O O O Hf Hf O O O O O O Hf O O O O O O O O O O O O O Ge O B Ge O O B O O Ge O O O Ge O O O O Ge Ge", "tags": "01101110110101000101001000100111001000011100110111111101000100000100111121112212122111121122111111222112222212221121222222121221111122122212111111111111111111111111111", "positions_angstrom": [[2.528, 2.356, 7.813], [2.367, 7.874, 11.032], [9.778, 9.088, 10.996], [9.384, 2.866, 5.541], [2.471, 2.683, 12.258], [10.548, 3.453, 11.728], [9.408, 1.38, 15.573], [5.701, 1.542, 8.199], [4.409, 2.14, 10.515], [2.38, 8.597, 9.585], [9.777, 0.232, 5.81], [0.58, 6.065, 11.463], [1.121, 2.605, 8.587], [9.703, 10.309, 15.417], [4.651, 5.591, 5.271], [5.046, 5.304, 8.425], [5.757, 1.38, 6.586], [10.105, 10.053, 9.708], [10.267, 6.33, 7.626], [8.434, 6.859, 14.878], [6.161, 8.542, 7.928], [0.676, 4.146, 8.431], [5.176, 9.158, 12.679], [8.3, 8.687, 6.259], [2.06, 7.514, 8.411], [2.782, 2.344, 6.195], [4.472, 1.115, 12.903], [6.246, 7.569, 5.485], [6.214, 5.723, 7.393], [2.416, 6.282, 13.298], [1.251, 9.81, 9.529], [9.962, 4.944, 11.343], [2.756, 3.814, 5.507], [6.211, 10.37, 6.112], [7.028, 2.158, 10.337], [10.495, 1.789, 7.746], [9.468, 9.701, 8.265], [2.093, 6.323, 6.102], [4.251, 1.66, 5.973], [3.935, 9.068, 9.355], [1.313, 2.02, 10.044], [6.335, 8.39, 10.514], [6.706, 8.83, 6.431], [8.045, 3.649, 6.127], [4.322, 10.173, 13.57], [4.841, 3.676, 12.694], [3.29, 5.213, 6.089], [7.5, 8.016, 12.974], [0.674, 0.773, 12.301], [4.835, 6.621, 9.333], [4.04, 2.403, 12.067], [5.579, 4.035, 9.244], [7.354, 10.409, 11.787], [8.7, 5.063, 12.327], [1.117, 7.121, 7.14], [8.016, 1.273, 11.237], [1.428, 1.684, 5.546], [7.371, 4.934, 5.299], [9.78, 4.975, 8.392], [1.08, 2.195, 11.625], [6.162, 5.963, 5.788], [6.855, 2.518, 6.15], [9.676, 9.382, 6.694], [8.59, 4.231, 7.567], [10.389, 1.69, 6.114], [5.319, 8.178, 9.274], [3.717, 4.89, 7.62], [0.492, 8.458, 6.449], [6.618, 8.974, 11.993], [9.277, 5.109, 9.892], [5.662, 2.455, 9.537], [1.571, 7.101, 12.214], [4.214, 8.938, 23.543], [2.553, 6.318, 19.199], [0.699, 5.511, 19.83], [9.495, 3.956, 14.766], [2.465, 2.537, 23.113], [2.465, 7.786, 23.111], [2.416, 5.8, 15.224], [7.716, 6.497, 23.48], [6.164, 0.617, 17.805], [4.214, 5.122, 22.013], [5.965, 7.785, 23.112], [2.002, 1.502, 18.688], [8.008, 3.462, 17.1], [4.34, 3.207, 17.575], [2.408, 5.294, 17.529], [0.718, -0.128, 22.012], [4.372, 0.265, 19.858], [2.812, 1.662, 16.025], [0.712, 3.688, 23.537], [5.964, 9.252, 21.724], [10.681, 1.588, 19.469], [2.236, 3.176, 17.135], [5.635, 4.436, 18.59], [2.639, 9.119, 15.617], [8.436, 5.167, 15.976], [4.784, 6.592, 17.882], [0.716, 6.498, 23.479], [4.216, 1.248, 23.486], [2.465, 4.001, 21.721], [4.658, 1.259, 16.474], [2.636, 9.958, 19.116], [9.467, 9.256, 21.72], [2.467, 1.275, 21.531], [9.468, 6.527, 21.525], [9.465, 2.535, 23.106], [0.716, 8.939, 23.537], [7.656, 9.63, 18.188], [7.712, 3.686, 23.532], [5.962, 1.273, 21.525], [7.716, 1.246, 23.476], [9.315, 6.267, 19.428], [10.431, 8.019, 17.088], [5.965, 6.524, 21.528], [0.736, 8.222, 13.052], [5.963, 2.536, 23.106], [9.464, 4.004, 21.718], [9.47, 1.276, 21.524], [0.714, 5.121, 22.011], [2.467, 6.523, 21.528], [7.715, -0.13, 22.01], [1.231, 7.382, 15.721], [4.215, 3.689, 23.539], [7.422, 0.062, 19.935], [7.714, 5.121, 22.011], [4.215, -0.129, 22.017], [0.695, 10.262, 19.893], [10.674, 2.991, 17.819], [3.745, 7.437, 15.76], [4.145, 5.086, 19.82], [1.75, 4.011, 15.409], [2.468, 9.25, 21.719], [9.466, 7.788, 23.108], [7.691, 5.268, 19.708], [4.215, 6.496, 23.483], [0.715, 1.247, 23.483], [5.962, 4.003, 21.717], [3.865, 8.095, 19.389], [7.715, 8.937, 23.536], [3.33, 9.96, 17.31], [9.412, 9.951, 13.887], [9.662, 6.108, 17.342], [9.316, 0.92, 10.274], [8.772, 9.376, 16.42], [0.653, 9.826, 16.019], [8.305, 2.148, 12.602], [8.486, 3.697, 13.377], [7.062, 4.424, 14.232], [7.4, 7.476, 14.247], [5.317, 6.578, 16.062], [5.602, 2.375, 15.175], [6.106, 8.45, 18.397], [4.954, 7.783, 18.608], [2.793, 9.67, 13.731], [4.508, 5.159, 15.129], [9.229, 2.29, 17.039], [1.434, 8.072, 18.421], [6.186, 7.583, 14.91], [6.289, 2.784, 19.375], [5.414, 3.842, 14.329], [4.729, 10.188, 15.15], [9.024, 8.183, 18.784], [6.553, 5.44, 16.781], [9.189, 0.954, 18.256], [10.455, 9.664, 12.523], [5.957, 1.109, 19.616]]}, "run_times": ["melt and quench of 2 cells with the learned potential PET-MAD, 64 runs (167 atoms): 2,628 to 5,734 s each on 4 vCPUs (AMD EPYC, Intel Xeon).", "r²SCAN relaxation, 127 runs (167 atoms): 89 to 947 s each on 16 vCPUs (AMD EPYC, Intel Xeon).", "HSE06 single point, 4 runs (167 atoms): 550 to 1,149 s each on 16 vCPUs (AMD EPYC, Intel Xeon)."]}